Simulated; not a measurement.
{"title": "Co-reactant's ligand exchange, on hydroxylated monoclinic ZrO₂(001), with 7.5 bridging OH per nm²: first TaCl₅ binds at O–H and loses Cl as HCl; and in this step H₂O replaces the grafted group's Cl with OH, releasing HCl", "sort": "co-reactant's ligand exchange", "process": "Steps of this sort occur in a co-reactant's half-cycle of atomic layer deposition. These molecules and this surface are one of many combinations that were calculated for comparison, and need not be a working process.", "equation": "O–TaCl₄* + H₂O → O–TaCl₃(OH)* + HCl", "notation": "A star marks what is bound to the surface. The atoms before a grafted atom count the surface's hydrogens that its ligands have taken, and it may be bonded to more.", "surface": "hydroxylated monoclinic ZrO₂(001), with 7.5 bridging OH per nm², carrying the product of O–H* + TaCl₅ → O–TaCl₄* + HCl. Its Ta atom is bonded to two O of the face's own", "molecules": ["TaCl₅, tantalum pentachloride", "H₂O, water", "HCl, hydrogen chloride"], "series": [{"series": "on several surfaces: first TaCl₅ binds at X–H and loses Cl as HCl; and in this step H₂O replaces the grafted group's Cl with OH, releasing HCl", "what_changes": "the surface", "here": "hydroxylated monoclinic ZrO₂(001), with 7.5 bridging OH per nm²"}, {"series": "on hydroxylated monoclinic ZrO₂(001), with 7.5 bridging OH per nm²: first TaL₅ binds at O–H and loses L as HL; and in this step H₂O replaces the grafted group's L with OH, releasing HL", "what_changes": "the ligand L", "here": "Cl"}], "method": {"slab": "The slab was cut from the bulk crystal, with 4 trilayers, of which the lowest is held. Water was split on it, at places that were sought with the learned potential PET-MAD and ranked in r²SCAN+rVV10. Its back has the same ending, which is held too. The cell has r²SCAN+rVV10's own lattice constants. For this record DFT relaxed all but the 36 held atoms of the slab's 124 (TaZr₃₂H₁₅O₇₂Cl₄), in a periodic cell of 10.26 by 10.46 Å at 90° (1.07 nm²) that is 30 Å high. Any DFT that went into making the slab beforehand, as for its lattice constants, was done in our DFT code, another plane-wave PAW code.", "dft": "Plane-wave PAW DFT in VASP 6.6.1, with a cutoff of 500 eV, the Γ point alone, Gaussian smearing of 0.01 eV and a dipole correction. Each gas is one molecule in a box, at the same cutoff. The PAW datasets are VASP's Cl_h, H_GW, O_GW_new, Ta_sv_GW and Zr_sv_GW, whose projectors are applied in real space on slabs. Structures were converged on r²SCAN+rVV10's own forces, to 0.03 eV/Å unless a doubt says otherwise, by our optimiser, in which a learned potential only chooses the next point. Each energy is then a single point from a fresh start, with its total moment held at a whole number. Where a closed shell on a slab had orbitals that polarise easily, or a narrow gap, a start with opposed moments was tried too, and a triplet if that won, if the gap was narrow or, in r²SCAN+rVV10, if one atom had filled and empty levels close together. A molecule with a small gap was tried at other total moments. Other methods began from r²SCAN+rVV10's moments, and on a slab kept an open shell's total. The lowest state is given, and that search can miss a lower one. The values in HSE06-D3(BJ), rev-vdW-DF2 and RPBE are such single points on r²SCAN+rVV10's structures, and not those methods' own minima or saddles. RPBE has no dispersion term, so can put a state that dispersion binds, as it does a large adsorbed molecule, far too high. Short launches in RPBE start each run, seed its spins, and print the charges of r²SCAN+rVV10's orbitals, which they then hold still. Their energies and forces, of which VASP can warn, aren't used.", "search": "Paths were searched with the potential PET-MAD (PET-MAD-S 1.6, learned from r²SCAN without spin), with D3(BJ) added. From 11 choices of reacting atoms it relaxed 332 poses with the bonds half made, tried to climb from 55 of them to saddles, and drove the bonds from 30 other starts, and found 11 paths, repeats included. The choices were of these sorts: at the grafted Ta, with the molecule's hydrogen going straight to the Cl; at the grafted Ta, with the molecule's proton passed on by an OH bonded to two Zr. A second learned potential made 183 further searches for saddles and relaxed 200 poses of the adsorbed gas. 6 of the lowest paths were then tried in DFT. The record gives one that runs downhill from the gas if there is one, and otherwise the lowest, preferring those without side reactions. Each saddle has a negative curvature in DFT, and was followed down on both sides. A lower path, or another reaction altogether, may exist. Any barrier between the gas and the path's start wasn't searched for in DFT.", "zero_point_terms": "They are harmonic, from the vibrations of 10 atoms at and around the reacting bonds, with all the others held. Each is for r²SCAN+rVV10's own states, and needn't suit a method whose value is between others. DFT's are from central differences of 0.03 Å, which soften the turning of an X–H, so that a free H₂'s or HF's reads up to about 200i cm⁻¹. "}, "known_errors": ["This sort of step missed our check against measurements. Against 4 measured apparent activation energies, of silanes with silica's OH and of water with Al–CH₃, with zero-point terms added, r²SCAN+rVV10 was off by 0.27 eV on average (31% of their mean size), and too low in 2. On the same structures the error was 0.26 eV (30%) in HSE06-D3(BJ), 0.28 eV (33%) in rev-vdW-DF2, 0.48 eV (56%) in RPBE. Of 5 differences over 0.3 eV between those cases, r²SCAN+rVV10 had the right sign in 3, and was off by 0.45 eV (55%) on average. One reference was measured in supercritical CO₂, and one is our slope through two measured rates. No barrier of a metal precursor, or on a nitride, was checked. As a rough test of energies, one molecule's ligand exchanges in r²SCAN+rVV10 released this share of a whole cycle's measured heat, which includes the film's condensation: 72% for Al₂O₃. These checks, and any counts of repeated searches, are from calculations in our DFT code, another code. On our DFT code's structures for 81 cases, VASP's barriers and energies differed from that code's by a mean 0.016 eV in r²SCAN+rVV10 (1.4% of their mean size), by 0.009 eV or less in HSE06-D3(BJ) and RPBE (under 1%), and by 0.031 eV in rev-vdW-DF2 (3%). In the 38 quickest of 64 cases that were repeated whole, r²SCAN+rVV10's values differed by a median 0.013 eV (1%). But three of those searches ended with another path or site, and had values up to fourfold, or 1.5 eV, apart.", "In 97 random steps of this kind, searched with one potential, a second search with twice the tries found a path more than 0.1 eV lower, or one with no barrier, in 16, where barriers averaged 0.9 eV. Three slower ones hadn't ended, and neither search can find a mechanism that wasn't among its routes.", "In our DFT code, a finer k-mesh moved barriers and reaction energies by under 0.01 eV on average (under 1%), and by 0.17 eV at most.", "Energies are electronic ones, extrapolated to no smearing, with no zero-point, thermal or entropy terms and no spin–orbit coupling. They hold for this slab and coverage, and the slab's size wasn't varied for this case."], "doubts": ["Some of these results are doubtful; see the notes after them."], "reacting_bonds": {"site_and_mechanism": "at the grafted Ta, with the molecule's hydrogen going straight to the Cl", "bonds_to_form": ["H126–Cl123", "Ta120–O125"], "bonds_to_break": ["O125–H126"], "bonds_free_to_break_or_stay": ["Ta120–Cl123"]}, "outcome": "Two saddles were found on the path. The path's largest rise is from the adsorbed complex to the products apart.", "values": [{"quantity": "barrier", "definition": "The energy of saddle 2 less that of the adsorbed complex. It's the path's largest rise from a minimum to a later saddle. The path itself starts 0.11 eV above the latter, and no barrier between those two was calculated. In RPBE, another of the path's saddles or minima gives a larger value, which is the one given.", "eV": {"r²SCAN+rVV10": 1.2, "HSE06-D3(BJ)": 1.24, "rev-vdW-DF2": 1.09, "RPBE": 0.97}, "agreement": "The slab's 3 methods with dispersion span 0.15 eV, or 12% of r²SCAN+rVV10's value.", "zero_point_term_to_add_eV": {"r²SCAN+rVV10": -0.09}}, {"quantity": "saddle's energy from the gas", "definition": "The energy of saddle 2 less that of the reactants apart. It's negative where the saddle lies below the gas's level. In RPBE, another of the path's saddles or minima gives a larger value, which is the one given.", "eV": {"r²SCAN+rVV10": 0.0, "HSE06-D3(BJ)": 0.14, "rev-vdW-DF2": 0.05, "RPBE": 0.47}, "agreement": "The slab's 3 methods with dispersion span 0.14 eV.", "zero_point_term_to_add_eV": {"r²SCAN+rVV10": 0.01}}, {"quantity": "reverse barrier, out of an earlier well", "definition": "The energy of saddle 1 less that of intermediate 2. It's the largest such rise on the way back from the path's end. Intermediate 2 comes before the step's own change is complete, and from the path's end back to it the largest rise is only 0.54 eV in r²SCAN+rVV10.", "eV": {"r²SCAN+rVV10": 0.87, "HSE06-D3(BJ)": 0.87, "rev-vdW-DF2": 0.78, "RPBE": 0.76}, "agreement": "The slab's 3 methods with dispersion span 0.09 eV, or 10% of r²SCAN+rVV10's value.", "zero_point_term_to_add_eV": {"r²SCAN+rVV10": 0.0}}, {"quantity": "largest rise", "definition": "Each method's own largest rise from one state to a later one, between the reactants and the products, among the states that it calculated. In r²SCAN+rVV10 it's from the adsorbed complex to the products apart.", "eV": {"r²SCAN+rVV10": 1.25, "HSE06-D3(BJ)": 1.25, "rev-vdW-DF2": 1.13, "RPBE": 0.97}, "agreement": "The slab's 3 methods with dispersion span 0.12 eV, or 10% of r²SCAN+rVV10's value.", "zero_point_term_to_add_eV": {"r²SCAN+rVV10": -0.16}}, {"quantity": "adsorption energy", "definition": "The energy of the adsorbed complex less that of the reactants apart. It's negative where the gas binds, before it reacts. Only places near the reacting sites were searched.", "eV": {"r²SCAN+rVV10": -1.2, "HSE06-D3(BJ)": -1.1, "rev-vdW-DF2": -1.05, "RPBE": -0.5}, "agreement": "The slab's 3 methods with dispersion agree on the sign, and span 0.15 eV, or 12% of r²SCAN+rVV10's value. RPBE, without dispersion, has the same sign as r²SCAN+rVV10.", "zero_point_term_to_add_eV": {"r²SCAN+rVV10": 0.1}}, {"quantity": "reaction energy", "definition": "The energy of the products apart less that of the reactants apart. It's negative where the step releases energy. The surface after was relaxed from this path's end, and may not be in its lowest form.", "eV": {"r²SCAN+rVV10": 0.06, "HSE06-D3(BJ)": 0.15, "rev-vdW-DF2": 0.08, "RPBE": -0.07}, "agreement": "The slab's 3 methods with dispersion agree on the sign, and span 0.09 eV. RPBE, without dispersion, has the opposite sign to r²SCAN+rVV10.", "zero_point_term_to_add_eV": {"r²SCAN+rVV10": -0.06}}, {"quantity": "reaction energy to the lowest product found", "definition": "The same equation's energy, to the lowest product of a separate search over sites and conformers, which a learned potential proposed and DFT relaxed. No path to that product was calculated. This case's series take this value. Its route or site, before it relaxed: at the grafted Ta, with the molecule's hydrogen going straight to the Cl. In it Zr100 is bonded to O90, O87, O104, O115, O106, O125 and O84; Ta120 is bonded to O116, O106, O125, Cl123, Cl122 and Cl121; O125 is bonded to H127, Ta120 and Zr100.", "eV": {"r²SCAN+rVV10": -0.19, "HSE06-D3(BJ)": -0.07, "rev-vdW-DF2": -0.16, "RPBE": -0.22}, "agreement": "The slab's 3 methods with dispersion agree on the sign, and span 0.12 eV, or 63% of r²SCAN+rVV10's value. RPBE, without dispersion, has the same sign as r²SCAN+rVV10."}, {"quantity": "reaction energy before anything leaves", "definition": "The energy of the path's end less that of the reactants apart.", "eV": {"r²SCAN+rVV10": -0.54, "HSE06-D3(BJ)": -0.43, "rev-vdW-DF2": -0.45, "RPBE": -0.04}, "agreement": "The slab's 3 methods with dispersion agree on the sign, and span 0.11 eV, or 20% of r²SCAN+rVV10's value. RPBE, without dispersion, has the same sign as r²SCAN+rVV10.", "zero_point_term_to_add_eV": {"r²SCAN+rVV10": -0.02}}, {"quantity": "desorption energy of what leaves", "definition": "The energy of the products apart less that of the path's end. It includes the surface's relaxation afterwards, and no barrier to it was searched for.", "eV": {"r²SCAN+rVV10": 0.6, "HSE06-D3(BJ)": 0.58, "rev-vdW-DF2": 0.53, "RPBE": -0.03}, "agreement": "The slab's 3 methods with dispersion agree on the sign, and span 0.07 eV, or 12% of r²SCAN+rVV10's value.", "zero_point_term_to_add_eV": {"r²SCAN+rVV10": -0.04}}], "rate_constants": {"about": "log₁₀ of rates in s⁻¹ over one saddle at one site, by harmonic transition-state theory. Each takes its method's energies, and r²SCAN+rVV10's quantum vibrations of the atoms that the zero-point terms cover, with those under 50 cm⁻¹ raised to that. The spread is that of the methods with dispersion. It isn't the whole error, since tunnelling, other paths, anharmonic motion and the other atoms' entropy are left out. None is given where a barrier is too low for the theory, or from a molecule that the method binds by under 3kT. They haven't been checked against measurements, and aren't rates of growth or etching.", "tables": [{"of": "From the gas over saddle 2. It's for a free site and an ideal gas at 1 Torr, and holds while adsorbed molecules mostly desorb again. None is given where they would mostly fill the site.", "rates": [{"celsius": 200, "log10_per_second": {"r²SCAN+rVV10": null, "HSE06-D3(BJ)": null, "rev-vdW-DF2": 1.4, "RPBE": -2.9}}, {"celsius": 300, "log10_per_second": {"r²SCAN+rVV10": 1.9, "HSE06-D3(BJ)": 0.7, "rev-vdW-DF2": 1.5, "RPBE": -2.0}, "spread_in_decades": 1.2}, {"celsius": 400, "log10_per_second": {"r²SCAN+rVV10": 1.9, "HSE06-D3(BJ)": 0.9, "rev-vdW-DF2": 1.6, "RPBE": -1.4}, "spread_in_decades": 1.0}]}, {"of": "From the adsorbed complex over saddle 2. The molecule can desorb instead, so this doesn't rank gases by how readily they react.", "rates": [{"celsius": 100, "log10_per_second": {"r²SCAN+rVV10": -2.6, "HSE06-D3(BJ)": -3.2, "rev-vdW-DF2": -1.2, "RPBE": 0.8}, "spread_in_decades": 2.0}, {"celsius": 200, "log10_per_second": {"r²SCAN+rVV10": 0.5, "HSE06-D3(BJ)": 0.1, "rev-vdW-DF2": 1.6, "RPBE": 3.2}, "spread_in_decades": 1.5}, {"celsius": 300, "log10_per_second": {"r²SCAN+rVV10": 2.6, "HSE06-D3(BJ)": 2.2, "rev-vdW-DF2": 3.5, "RPBE": 4.8}, "spread_in_decades": 1.3}, {"celsius": 400, "log10_per_second": {"r²SCAN+rVV10": 4.0, "HSE06-D3(BJ)": 3.7, "rev-vdW-DF2": 4.8, "RPBE": 5.9}, "spread_in_decades": 1.1}]}, {"of": "Backwards from intermediate 2 over saddle 1.", "rates": [{"celsius": 100, "log10_per_second": {"r²SCAN+rVV10": 0.8, "HSE06-D3(BJ)": 0.9, "rev-vdW-DF2": 2.0, "RPBE": null}, "spread_in_decades": 1.2}, {"celsius": 200, "log10_per_second": {"r²SCAN+rVV10": 3.4, "HSE06-D3(BJ)": 3.4, "rev-vdW-DF2": 4.3, "RPBE": null}, "spread_in_decades": 0.9}, {"celsius": 300, "log10_per_second": {"r²SCAN+rVV10": 5.1, "HSE06-D3(BJ)": 5.1, "rev-vdW-DF2": 5.8, "RPBE": null}, "spread_in_decades": 0.7}, {"celsius": 400, "log10_per_second": {"r²SCAN+rVV10": 6.2, "HSE06-D3(BJ)": 6.3, "rev-vdW-DF2": 6.9, "RPBE": null}, "spread_in_decades": 0.7}]}]}, "notes": ["Where two minima follow each other on the path, the saddle between them wasn't located. They can differ in conformation or in bonding.", "HSE06-D3(BJ)'s exact exchange is on VASP's coarser grid (PRECFOCK = Fast). "], "states": {"about": "All of these are r²SCAN+rVV10's, unless a key names another method. An atom's number is its place in the cell, and a bonded neighbour is any atom within about 1.3 times the sum of the covalent radii, which at a saddle can be a mere contact. Energies count from the surface before the step, with any arriving gas far away. An imaginary wavenumber is from DFT's curvature along a direction that the optimiser's model gave, so its size is roughly a lower limit. Stiff vibrations are the harmonic ones above 1300 cm⁻¹, of the atoms around the reacting bonds alone. A slab's gap and edges are those of the whole thin slab at its k-points, surface states and underside included, so they aren't the material's own. Where a molecule has no bound empty level, its LUMO is a state of its box. The dipole is the whole cell's, and is positive where its positive end is on top. Bader's charges are from VASP's smooth valence density, in basins that critic2 found, and in tests lay up to 0.23 e from those of our DFT code (about 6% of Si's, and 10% of H's). ", "in_order": [{"state": "the surface before the step", "is": "a minimum", "lengths_Å": {"Ta120–Cl123": 2.3}, "bonded_neighbours_Å": {"Ta120": "O116 1.90, O106 2.02, Cl123 2.30, Cl122 2.34, Cl121 2.41, Cl124 2.46", "Cl123": "Ta120 2.30"}, "bader_charges_e": {"Ta120": 2.7, "Cl123": -0.54}, "gap_eV": {"r²SCAN+rVV10": 3.57, "HSE06-D3(BJ)": 4.49}, "band_edges_from_the_vacuum_eV": {"r²SCAN+rVV10": {"highest_filled": -7.82, "lowest_empty": -4.25}, "HSE06-D3(BJ)": {"highest_filled": -8.45, "lowest_empty": -3.96}}, "dipole_e_Å": -0.65}, {"state": "the arriving gas", "is": "a molecule of H₂O", "lengths_Å": {"O125–H126": 0.96}, "stiff_vibrations_per_cm": [1629, 3778, 3882], "bonded_neighbours_Å": {"O125": "H126 0.96, H127 0.96", "H126": "O125 0.96"}, "bader_charges_e": {"O125": -1.25, "H126": 0.62}, "homo_lumo_gap_eV": {"r²SCAN+rVV10": 7.19, "HSE06-D3(BJ)": 7.95}}, {"state": "the adsorbed complex", "is": "a minimum off the path, the lowest that was found with the gas whole, which may lie at another site", "energy_eV": -1.2, "lengths_Å": {"O125–H126": 0.97, "O125–Zr99": 2.33, "H126–Zr99": 2.67}, "stiff_vibrations_per_cm": [1627, 3530, 3697], "bonded_neighbours_Å": {"Zr99": "O107 2.01, O89 2.04, O88 2.12, O103 2.17, O83 2.28, O116 2.33, O125 2.33", "O125": "H126 0.97, H127 0.98, Zr99 2.33", "H126": "O125 0.97"}, "bader_charges_e": {"Zr99": 2.67, "O125": -1.3, "H126": 0.65, "sum over the atoms from the gas": 0.04}, "gap_eV": {"r²SCAN+rVV10": 3.54, "HSE06-D3(BJ)": 4.47}, "dipole_e_Å": -0.49, "other_bonds_since_the_reactants": "Zr99–O125 formed"}, {"state": "the path's start", "is": "a minimum", "energy_eV": -1.08, "lengths_Å": {"H126–Cl123": 4.49, "Ta120–O125": 4.91, "O125–H126": 0.98, "Ta120–Cl123": 2.31}, "other_bonds_since_the_reactants": "Zr97–O125 formed"}, {"state": "saddle 1", "is": "a saddle", "energy_eV": -0.13, "lengths_Å": {"H126–Cl123": 3.46, "Ta120–O125": 2.74, "O125–H126": 0.98, "Ta120–Cl123": 2.33}, "angles_deg": {"O125–H126–Cl123": 50, "Ta120–Cl123–H126": 63, "H126–O125–Ta120": 108, "Cl123–Ta120–O125": 70}, "stiff_vibrations_per_cm": [1628, 3481, 3789], "bonded_neighbours_Å": {"Ta120": "O116 1.88, O106 2.05, Cl123 2.33, Cl122 2.36, Cl121 2.47, Cl124 2.50", "Cl123": "Ta120 2.33", "O125": "H127 0.96, H126 0.98", "H126": "O125 0.98"}, "bader_charges_e": {"Ta120": 2.71, "Cl123": -0.55, "O125": -1.27, "H126": 0.64}, "gap_eV": {"r²SCAN+rVV10": 3.36, "HSE06-D3(BJ)": 4.29}, "dipole_e_Å": -0.54}, {"state": "intermediate 1", "is": "a minimum", "energy_eV": -0.16, "lengths_Å": {"H126–Cl123": 3.45, "Ta120–O125": 2.4, "O125–H126": 0.98, "Ta120–Cl123": 2.35}}, {"state": "intermediate 2", "is": "a minimum", "energy_eV": -1.0, "lengths_Å": {"H126–Cl123": 1.92, "Ta120–O125": 2.14, "O125–H126": 1.02, "Ta120–Cl123": 4.41}, "stiff_vibrations_per_cm": [1578, 2787, 3788], "bonded_neighbours_Å": {"Ta120": "O116 1.86, O106 1.92, O125 2.14, Cl122 2.36, Cl121 2.38, Cl124 2.42", "Cl123": "Zr99 2.66", "O125": "H127 0.96, H126 1.02, Ta120 2.14", "H126": "O125 1.02"}, "bader_charges_e": {"Ta120": 2.75, "Cl123": -0.71, "O125": -1.32, "H126": 0.68}, "gap_eV": {"r²SCAN+rVV10": 3.36, "HSE06-D3(BJ)": 4.34}, "dipole_e_Å": -0.26, "other_bonds_since_the_reactants": "Zr99–Cl123 formed"}, {"state": "saddle 2", "is": "a saddle", "energy_eV": 0.0, "lengths_Å": {"H126–Cl123": 1.32, "Ta120–O125": 1.97, "O125–H126": 1.93, "Ta120–Cl123": 3.91}, "angles_deg": {"O125–H126–Cl123": 165, "Ta120–Cl123–H126": 39, "H126–O125–Ta120": 100, "Cl123–Ta120–O125": 55}, "stiff_vibrations_per_cm": [2407, 3766], "bonded_neighbours_Å": {"Ta120": "O116 1.88, O125 1.97, O106 2.07, Cl122 2.36, Cl121 2.36, Cl124 2.49", "Cl123": "H126 1.32, Zr99 3.05", "O125": "H127 0.97, Ta120 1.97", "H126": "Cl123 1.32"}, "bader_charges_e": {"Ta120": 2.73, "Cl123": -0.4, "O125": -1.22, "H126": 0.4}, "gap_eV": {"r²SCAN+rVV10": 3.96, "HSE06-D3(BJ)": 4.93}, "dipole_e_Å": -0.38, "other_bonds_since_the_reactants": "Zr99–Cl123 formed"}, {"state": "the path's end", "is": "a minimum", "energy_eV": -0.54, "lengths_Å": {"H126–Cl123": 1.32, "Ta120–O125": 1.91, "O125–H126": 4.22, "Ta120–Cl123": 4.46}, "stiff_vibrations_per_cm": [2340, 3754], "bonded_neighbours_Å": {"Ta120": "O116 1.88, O125 1.91, O106 1.99, Cl121 2.38, Cl122 2.45, Cl124 2.48", "Cl123": "H126 1.32, Zr99 2.95", "O125": "H127 0.97, Ta120 1.91", "H126": "Cl123 1.32"}, "bader_charges_e": {"Ta120": 2.79, "Cl123": -0.39, "O125": -1.2, "H126": 0.38}, "gap_eV": {"r²SCAN+rVV10": 3.97, "HSE06-D3(BJ)": 4.95}, "dipole_e_Å": -0.44, "other_bonds_since_the_reactants": "Zr99–Cl123 formed"}, {"state": "the surface after the step", "is": "a minimum", "lengths_Å": {"Ta120–O125": 1.91}, "stiff_vibrations_per_cm": [3756], "bonded_neighbours_Å": {"Ta120": "O116 1.89, O125 1.91, O106 2.03, Cl121 2.31, Cl122 2.45, Cl124 2.49", "O125": "H127 0.97, Ta120 1.91"}, "bader_charges_e": {"Ta120": 2.78, "O125": -1.18}, "gap_eV": {"r²SCAN+rVV10": 4.09, "HSE06-D3(BJ)": 5.05}, "band_edges_from_the_vacuum_eV": {"r²SCAN+rVV10": {"highest_filled": -7.78, "lowest_empty": -3.69}, "HSE06-D3(BJ)": {"highest_filled": -8.43, "lowest_empty": -3.39}}, "dipole_e_Å": -0.54}, {"state": "the leaving gas", "is": "a molecule of HCl", "lengths_Å": {"H126–Cl123": 1.28}, "stiff_vibrations_per_cm": [2973], "bonded_neighbours_Å": {"Cl123": "H126 1.28", "H126": "Cl123 1.28"}, "bader_charges_e": {"Cl123": -0.28, "H126": 0.28}, "homo_lumo_gap_eV": {"r²SCAN+rVV10": 7.8, "HSE06-D3(BJ)": 8.31}}]}, "structures": {"about": "Positions in Å of the reacting groups and the atoms that hold them, with the vacuum along +z. The slab is periodic in its plane, so two bonded atoms may be printed a cell apart. The minima and saddles are r²SCAN+rVV10's.", "the path's start": "Zr97 3.81 5.52 15.93; Zr99 8.90 5.45 15.90; O106 7.46 1.31 16.85; O116 8.02 3.72 17.13; Ta120 7.84 2.42 18.49; Cl121 7.29 0.41 19.72; Cl122 5.57 3.00 18.85; Cl123 8.69 3.72 20.20; Cl124 10.04 1.41 18.27; O125 4.81 6.25 17.98; H126 5.79 6.30 17.94; H127 4.60 5.68 18.73", "saddle 1": "Zr97 3.80 5.47 15.84; Zr99 8.95 5.43 15.88; O106 7.46 1.32 16.86; O116 8.04 3.70 17.15; Ta120 7.73 2.46 18.54; Cl121 7.40 0.29 19.66; Cl122 5.36 2.45 18.62; Cl123 8.74 3.25 20.48; Cl124 9.99 1.45 18.20; O125 6.77 4.96 19.13; H126 7.15 5.59 18.48; H127 7.14 5.21 19.99", "saddle 2": "Zr97 3.80 5.44 15.86; Zr99 8.96 5.47 15.91; O106 7.44 1.43 16.93; O116 8.20 3.75 17.06; Ta120 7.90 2.64 18.54; Cl121 9.10 3.02 20.54; Cl122 6.09 1.43 19.45; Cl123 9.56 6.16 18.81; Cl124 9.86 1.11 18.34; O125 6.96 4.27 19.12; H126 8.40 5.56 18.99; H127 6.64 4.26 20.03", "the path's end": "Zr97 3.79 5.45 15.84; Zr99 8.94 5.48 15.97; O106 7.44 1.33 16.86; O116 8.03 3.75 17.20; Ta120 7.78 2.42 18.50; Cl121 8.76 3.65 20.28; Cl122 7.14 0.43 19.78; Cl123 9.92 6.33 18.61; Cl124 9.97 1.27 18.31; O125 5.96 2.92 18.79; H126 9.40 5.31 19.27; H127 5.46 2.40 19.44"}, "notes_on_the_results": {"doubts": ["In the adsorbed complex, from which the barrier counts, the gas is bonded to Zr99 and not to the reacting site. It binds there by 1.20 eV in r²SCAN+rVV10, so much of that value may be its release, and not the reaction's own barrier."]}, "run_times": ["search for the lowest product with the learned potential PET-MAD and D3(BJ), 2 runs (126 to 127 atoms): 291 to 659 s each on 16 vCPUs (AMD EPYC, Intel Xeon).", "first guesses at the step's saddles with the learned potential PET-MAD and D3(BJ), 3 runs (126 to 127 atoms): 416 to 479 s each on 16 vCPUs (AMD EPYC, Intel Xeon).", "relaxations with a learned potential, and not DFT, 4 runs (124 to 127 atoms): 24 to 53 s each on one shared H100.", "checks of the proposed structures with the learned potential PET-MAD and D3(BJ), 4 runs (126 to 127 atoms): 40 to 484 s each on 8 vCPUs (AMD EPYC, Intel Xeon).", "r²SCAN+rVV10 relaxation in VASP, with the learned potential PET-MAD choosing the steps, 18 runs (120 to 127 atoms): 412 to 1,002 s each on 32 vCPUs (AMD EPYC, Intel Xeon).", "r²SCAN+rVV10 single point in VASP, after a rough start in RPBE, 24 runs (120 to 127 atoms): 268 to 627 s each on 32 vCPUs (AMD EPYC, Intel Xeon).", "r²SCAN+rVV10 relaxation of a molecule in VASP, with the learned potential PET-MAD choosing the steps, 4 runs (2 to 6 atoms): 59 to 480 s each on 8 vCPUs (AMD EPYC, Intel Xeon).", "r²SCAN+rVV10 single point of a molecule in VASP, after a rough start in RPBE, 4 runs (2 to 6 atoms): 81 to 684 s each on 8 vCPUs (AMD EPYC, Intel Xeon).", "relaxations with the learned potential PET-MAD and D3(BJ), 2 runs (124 to 125 atoms): 125 to 171 s each on 16 vCPUs (AMD EPYC, Intel Xeon).", "search for the step's paths with the learned potential PET-MAD and D3(BJ), 2 runs (127 atoms): 9,799 to 12,527 s each on 16 vCPUs (AMD EPYC).", "searches for saddles and their ends with a learned potential, and not DFT, 6 runs (127 atoms): 19 to 557 s each on one shared H100.", "turning groups about their bonds, with no energies, 2 runs: 2 to 3 s each on 4 vCPUs (Intel Xeon).", "r²SCAN+rVV10 search for saddles and their ends in VASP, with the learned potential PET-MAD choosing the steps, 2 runs (127 atoms): 15,729 to 82,352 s each on 32 vCPUs (AMD EPYC).", "rev-vdW-DF2 single point of a molecule in VASP, after a rough start in RPBE, 3 runs (2 to 3 atoms): 31 to 41 s each on 8 vCPUs (AMD EPYC, Intel Xeon).", "RPBE single point of a molecule in VASP, after a rough start in RPBE, 3 runs (2 to 3 atoms): 13 to 24 s each on 8 vCPUs (AMD EPYC, Intel Xeon).", "HSE06-D3(BJ) single point of a molecule in VASP, after a rough start in RPBE, 3 runs (2 to 3 atoms): 19 to 32 s each on 8 vCPUs (AMD EPYC, Intel Xeon).", "rev-vdW-DF2 single point in VASP, after a rough start in RPBE, 9 runs (124 to 127 atoms): 207 to 436 s each on 16 vCPUs (AMD EPYC, Intel Xeon).", "RPBE single point in VASP, after a rough start in RPBE, 9 runs (124 to 127 atoms): 183 to 323 s each on 16 vCPUs (AMD EPYC, Intel Xeon).", "HSE06-D3(BJ) single point in VASP, after a rough start in RPBE, 9 runs (124 to 127 atoms): 883 to 1,896 s each on 32 vCPUs (AMD EPYC, Intel Xeon).", "r²SCAN+rVV10 force constants by finite differences in VASP, 10 runs (124 to 127 atoms): 4,593 to 6,141 s each on 32 vCPUs (AMD EPYC, Intel Xeon).", "r²SCAN+rVV10 force constants by finite differences in VASP, 3 runs (2 to 3 atoms): 256 to 363 s each on 8 vCPUs (AMD EPYC, Intel Xeon)."]}